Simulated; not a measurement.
{"formula": "La3SbPO", "space_group": "P2_1/m", "property": "electric field gradients and quadrupole couplings", "method": {"name": "r²SCAN+rVV10", "program": "dft", "known_error": "In our tests on 74 crystals, 83 quadrupole couplings of various elements lay typically 10% from the measured ones, and within 25% four times in five, though small ones can be far off."}, "notes": ["The gradients are for atoms at rest. Vzz is the tensor's principal value of largest size. A coupling is the size of eQVzz/h, for the isotope's tabulated quadrupole moment Q (Stone, IAEA, INDC(NDS)-0833, 2021). A site's number counts its element's sites in the structure's order.", "Spin–orbit coupling is left out, which can move the gradients at and beside Sb. In our tests it moved some heavy elements' by next to nothing, and Bi's in Bi₂Se₃ by over half."], "caution": "Some of these results are doubtful; see the notes after them.", "values": {"sites": {"La1": {"Vzz_1e21_V_per_m2": 14.0, "asymmetry": 0.01, "isotope": "139La", "quadrupole_coupling_size_MHz": 69.8, "highest_NQR_line_MHz": 15.0}, "La2": {"Vzz_1e21_V_per_m2": 12.2, "asymmetry": 0.43, "isotope": "139La", "quadrupole_coupling_size_MHz": 60.5, "highest_NQR_line_MHz": 12.7}, "La3": {"Vzz_1e21_V_per_m2": -5.83, "asymmetry": 0.12, "isotope": "139La", "quadrupole_coupling_size_MHz": 29.0, "highest_NQR_line_MHz": 6.21}, "Sb": {"Vzz_1e21_V_per_m2": 6.5, "asymmetry": 0.06, "Vzz_axis": "at 79° to its shortest bond (to La)", "isotope": "121Sb", "quadrupole_coupling_size_MHz": 85.4, "highest_NQR_line_MHz": 25.6}, "P": {"Vzz_1e21_V_per_m2": 0.82, "asymmetry": 0.8}, "O": {"Vzz_1e21_V_per_m2": 0.35, "asymmetry": 0.41, "isotope": "17O", "quadrupole_coupling_size_MHz": 0.216, "highest_NQR_line_MHz": 0.063}}}, "structure": {"cell": {"a": 8.975, "b": 4.281, "c": 9.293, "beta": 102.05}, "sites": [["La", "2e", 0.0726, 0.25, 0.3349], ["La", "2e", 0.3278, 0.25, 0.9798], ["La", "2e", 0.6129, 0.25, 0.352], ["Sb", "2e", 0.6738, 0.25, 0.725], ["P", "2e", 0.1566, 0.25, 0.6571], ["O", "2e", 0.5869, 0.25, 0.0912]], "relaxed_in": "r²SCAN+rVV10", "starting_structure": "a calculated one from the Alexandria database"}, "ground_state": {"method": "r²SCAN+rVV10", "program": "dft", "energy_above_hull_meV_per_atom": 45, "magnetic_order": "none"}, "notes_on_the_results": {"notes": ["By Löwdin's projections, Sb's p orbital along the axis of Vzz holds 1.34 electrons, and the two across it 1.32 each on average. These counts move charge from anions to cations, so they compare only between sites with like neighbours, and to about 0.03 electron. In our tests an imbalance of under 0.2 electron followed the gradient poorly.", "At La1, La2, La3, P and O, a coarser mesh of k-points may change the gradient by up to a quarter, or by 0.04 × 10²¹ V/m² where it is small."]}, "run_times": {"this_property": ["r²SCAN+rVV10 single point with electric field gradients, 2 runs (12 atoms): 18 s (252 k-points) and 34 s (560 k-points) on 16 vCPUs (AMD EPYC).", "r²SCAN+rVV10 single point (12 atoms, 252 k-points): 24 s on 16 vCPUs (AMD EPYC).", "Together these used 20 vCPU-minutes."]}}